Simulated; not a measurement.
{"title": "Diffusion of Ir through TaC, by Ta vacancies", "series": ["Guests in TaC, on the Ta site", "Ir in conducting carbides, on a metal's site"], "method": "Plane-wave PAW DFT in our DFT code, in a neutral periodic cell of the ideal crystal, of fixed size, at 0 K, with no zero-point energy or spin–orbit coupling. The learned potential PET-OMat-S 1.0 proposed starting structures, and gives none of the values. r²SCAN relaxed them with quicker settings: a 2×2×2 k-mesh, a smearing of 0.2 eV, coarser grids, larger cores for a host's late metals, and plane waves that fade out around 390 eV. r²SCAN's energies are single points at those structures, on a 5×5×5 mesh (interpolated from a coarser one) with that cutoff at 570 eV and a search for lower electronic and magnetic states, and are extrapolated from a smearing of 0.1 eV to none. PBEsol, RPBE and optB86b-vdW gave single points on the coarse mesh, with spin only where r²SCAN has moments and with those structures stretched to each one's own lattice, and take r²SCAN's correction for the mesh. Tantalum has 13 valence electrons.", "search": "The potential found 19 forms and tried 112 paths between them. r²SCAN then made 27 relaxations, screened the saddles that could matter by single points, and made 15 climbing-image elastic bands, from bent starts. No saddle's vibrations were calculated. The search allows one vacancy, within 5.7 Å of the guest, and at most one host atom on a wrong site, so it leaves out clusters of vacancies. This is diffusion through the perfect lattice, while in a real film grain boundaries are often much faster.", "definitions": "The migration barrier is the highest saddle of the lowest path found on which the guest can travel without end, over the defect's lowest form. The pair has to travel as a whole, so the vacancy must also get round the guest, or leave it and come back. A binding energy is positive where the two attract. The activation energies are the highest saddle over the lone guest on its site, with and without the cost of making the vacancy, and hold at low temperature while few guests are paired. But where a vacancy costs less than the binding energy, most guests on these sites are paired in equilibrium, so the one with equilibrium vacancies counts from the pair, and equals the migration barrier. Clusters aren't allowed for. A guest that prefers another sort of site has to pay that difference too. A removed host atom goes to a reservoir at either of two limits. Each is where the host meets that pure element (body-centred cubic Ta; diamond) or, if that comes first, where the other element's vacancies cost nothing. Each method has its own limits, which are named as in r²SCAN. These are outer bounds, which ignore antisites, the host's other compounds and any that the guest would form. A relaxation volume is by how much the defect would swell a free crystal, and directions are on the conventional cell's three axes.", "known_errors": "Against measurements, the main method's activation energies with equilibrium vacancies, taken at a pure element's chemical potential or midway between the two and not at these records' narrower limits, were 51% off on average (2.25 eV, and at worst 101% too high, for Mo in MoSi₂) for 10 cases in TiC, ZrC, NbC, NiAl, MoSi₂, TiSi₂, CoSi₂ and TiN, and 9 were too high. That misses our mark for the values. The other functionals erred alike. The cell's size and the search's limits explain a part. The rest, which wasn't tested, is probably that real samples are off stoichiometry, and diffuse by clusters of defects or along boundaries. So diffusion in a real film may be many decades faster. The barrier wasn't checked apart from the other terms. In tests, a final mesh 1.6 times as dense moved 9 barriers by 0.01 eV on average (0.4% of their size, and 0.03 eV at most), and 21 vacancies' formation energies by 0.03 eV on average (1.4% of their size, and 0.13 eV at most). Cells of twice the size moved 14 barriers by 0.09 eV on average (3.0% of their size, and 0.39 eV at most), and 12 vacancies' formation energies by 0.07 eV on average (2.3% of their size, and 0.29 eV at most). VASP in our DFT code's place moved 7 barriers by 0.01 eV on average (0.3% of their size, and 0.02 eV at most), and 4 vacancies' formation energies by 0.01 eV on average (0.3% of their size, and 0.02 eV at most). The search can miss a lower path or form. Of 53 routes that a test searched again, twice as hard and with other potentials, 4 ended with a saddle or a resting form over 0.1 eV lower, and 2 with one that much higher, by up to 23% of the barrier. Binding energies are less sure in proportion. The denser mesh moved 7 of them by 0.03 eV on average (9% of their size, and 0.06 eV at most), and the larger cells moved 10 by 0.04 eV (10%, and 0.14 eV at most).", "host": {"name": "TaC", "structure": "rock salt", "space_group": "Fm-3m (225)", "r²SCAN lattice constants, Å": [4.462, 4.462, 4.462], "r²SCAN bulk modulus, GPa": 336, "supercell": "128 sites, at least 12.62 Å from their images", "formation energy, eV per atom": {"r²SCAN": -0.74, "PBEsol": -0.68, "RPBE": -0.65, "optB86b-vdW": -0.7}, "r²SCAN mean Bader charges, e": {"Ta": 2.0, "C": -2.0}, "r²SCAN chemical potentials, in eV from the pure elements'": {"Ta-rich (where C vacancies cost nothing)": {"Ta": -0.85, "C": -0.63}, "C-rich": {"Ta": -1.48, "C": 0.0}}}, "values": {"migration barrier, eV": {"r²SCAN": 4.68, "PBEsol": 4.89, "RPBE": 4.46, "optB86b-vdW": 4.75}, "vacancy's formation energy, eV": {"against pure Ta": {"r²SCAN": 3.47, "PBEsol": 4.18, "RPBE": 3.37, "optB86b-vdW": 3.87}, "Ta-rich (where C vacancies cost nothing)": {"r²SCAN": 2.63, "PBEsol": 3.24, "RPBE": 2.48, "optB86b-vdW": 3.08}, "C-rich": {"r²SCAN": 2.0, "PBEsol": 2.81, "RPBE": 2.07, "optB86b-vdW": 2.48}}, "activation energy with equilibrium vacancies, eV": {"Ta-rich (where C vacancies cost nothing)": {"r²SCAN": 6.91, "PBEsol": 7.76, "RPBE": 6.55, "optB86b-vdW": 7.45}, "C-rich": {"r²SCAN": 6.28, "PBEsol": 7.33, "RPBE": 6.14, "optB86b-vdW": 6.85}}, "binding energy of the lowest pair, eV": {"r²SCAN": 0.4, "PBEsol": 0.38, "RPBE": 0.39, "optB86b-vdW": 0.38}, "activation energy at a fixed concentration of vacancies, eV": {"r²SCAN": 4.28, "PBEsol": 4.52, "RPBE": 4.07, "optB86b-vdW": 4.37}, "r²SCAN binding energy of a pair 5.46 Å apart, partly with the quicker settings, eV": 0.0, "the path's highest hop that moves the guest": {"in which": "the guest moves 2.64 Å", "its top over the lowest pair, eV": {"r²SCAN": 2.37, "PBEsol": 2.5, "RPBE": 2.19, "optB86b-vdW": 2.4}}, "directions": "That barrier is for travel in all three dimensions.", "agreement": "r²SCAN, PBEsol, RPBE and optB86b-vdW put the migration barrier from 4.46 to 4.89 eV, a spread of 9% of r²SCAN's value."}, "rates": {"about": "Each is log₁₀ of a rate in s⁻¹, as ν exp(−E/kT) with that functional's energy. ν is 3.5 THz, the frequency in a sine-shaped well of the limiting hop's r²SCAN height, length and mass. That leaves out the entropy and the number of equivalent hops, which can add two or more decades, and an error of 0.1 eV is 0.75 decades at 400 °C.", "one pair's passages over the highest saddle": {"100 °C": {"r²SCAN": -50.7, "PBEsol": -53.6, "RPBE": -47.7, "optB86b-vdW": -51.6}, "400 °C": {"r²SCAN": -22.5, "PBEsol": -24.1, "RPBE": -20.8, "optB86b-vdW": -23.0}, "800 °C": {"r²SCAN": -9.4, "PBEsol": -10.4, "RPBE": -8.4, "optB86b-vdW": -9.8}}}, "the lowest form, in r²SCAN": {"form": "The guest is on a site of Ta, 0.04 Å from its centre. Empty site: Ta (4.5 Å from the guest).", "guest's nearest atoms' distances, Å": {"C": [2.19, 2.23, 2.23, 2.23, 2.23, 2.23]}, "guest's Bader charge, e": 0.55, "guest's Bader volume, Å³": 13.8, "guest's moment, μB": 0.0, "relaxation volume, Å³": -3.0, "atoms around the guest (x y z from it, Å)": "C 2.19 -0.01 -0.01; C 0.04 2.23 0.00; C 0.04 0.00 2.23; C -2.23 -0.01 0.00; C 0.04 0.00 -2.23; C 0.04 -2.23 0.00; Ta -2.18 2.20 0.00; Ta -2.18 0.00 2.20; Ta -2.19 -0.01 -2.21; Ta -2.19 -2.21 -0.01; Ta 0.04 2.22 2.22; Ta 0.05 -2.22 -2.22; Ta 0.04 2.22 -2.24; Ta 0.04 -2.24 2.22; Ta 2.33 -0.01 2.18; Ta 2.33 2.18 -0.01; Ta 2.34 -2.20 0.00; Ta 2.33 0.00 -2.20"}, "the highest saddle, in r²SCAN": {"on a hop in which": "an atom of Ta moves 3.02 Å", "that atom's nearest atoms' distances, Å": {"C": [1.94, 2.04, 2.15, 2.15]}, "guest's nearest atoms' distances, Å": {"C": [1.99, 2.14, 2.15, 2.34, 2.35]}, "guest's Bader charge, e": 0.19, "guest's Bader volume, Å³": 14.3, "guest's moment, μB": 0.0, "relaxation volume, Å³": 6.1, "atoms around the guest (x y z from it, Å)": "C 0.20 1.97 0.20; C 0.18 -0.47 -2.09; C -2.09 -0.47 0.18; C 2.28 -0.49 0.27; C 0.27 -0.49 2.28; Ta 1.15 -2.10 1.16; Ta 0.18 1.83 -2.09; Ta -2.09 1.83 0.18; Ta -2.02 -0.44 -2.02; C -0.07 -2.97 -0.07; Ta 2.42 1.78 0.17; Ta 0.17 1.78 2.42; Ta 2.40 -0.53 -2.04; Ta -2.04 -0.53 2.40; C -2.05 1.80 -2.05; Ta 0.21 -2.71 -2.09; Ta -2.10 -2.71 0.21"}, "path": {"about": "Energies here are r²SCAN's with the quicker settings, over form A, which is the lowest with the final ones. These hops can be repeated without end, and each round advances the guest by 1.58 Å along [1 -1 0] on average.", "forms": {"A": {"energy, eV": 0.0, "form": "The guest is on a site of Ta, 0.04 Å from its centre. Empty site: Ta (4.5 Å from the guest)."}, "B": {"energy, eV": 0.4, "form": "The guest is on a site of Ta, 0.26 Å from its centre. Empty site: Ta (2.9 Å from the guest)."}}, "hops": [{"from": "B", "to": "B", "in which": "an atom of Ta moves 3.02 Å", "top, eV": 4.6}, {"from": "B", "to": "B", "in which": "the guest moves 2.64 Å", "top, eV": 2.38}]}, "run_times": ["r²SCAN relaxation of the perfect supercell, in our DFT code (128 atoms): 65 s on 16 vCPUs (AMD EPYC).", "r²SCAN single points at the full cutoff, on the fine mesh with a search for lower electronic states, and on the coarse mesh, in our DFT code, 2 runs (127 to 128 atoms): 830 to 2,599 s each on 32 vCPUs (Intel Xeon).", "single points in PBEsol, RPBE, optB86b-vdW, in our DFT code, 2 runs (127 to 128 atoms): 298 to 413 s each on 8 vCPUs (AMD EPYC, Intel Xeon).", "relaxations of a reference crystal or molecule in each functional, in our DFT code, 8 runs (1 to 8 atoms): 8 to 24 s each on 8 vCPUs (AMD EPYC).", "a search for forms and paths with the learned potential PET-OMat-S 1.0, which only proposes structures (127 atoms): 2,190 s on 8 vCPUs (AMD EPYC).", "a stretch of the search for the lowest path, which is many r²SCAN relaxations and elastic bands, in our DFT code (127 atoms): 551 s on one H100.", "r²SCAN single points at the full cutoff, on the fine mesh with a search for lower electronic states, and on the coarse mesh, in our DFT code, 4 runs (127 to 128 atoms): 40 to 55 s each on one H100.", "single points in PBEsol, RPBE, optB86b-vdW, in our DFT code, 2 runs (127 to 128 atoms): 13 to 22 s each on one H100.", "a search for single sites' forms with the learned potential PET-OMat-S 1.0, which only proposes structures, 2 runs (127 to 128 atoms): 65 to 352 s each on 4 vCPUs (Intel Xeon).", "r²SCAN relaxations of one site, in our DFT code, 2 runs (127 to 128 atoms): 210 to 320 s each on 8 vCPUs (AMD EPYC, AMD EPYC 9755)."]}